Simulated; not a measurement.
{"formula": "FrTmHgSe3", "space_group": "Cmcm", "property": "relaxed structure and formation energy", "method": {"name": "r²SCAN+rVV10", "program": "our DFT code", "known_error": "On compounds with a large volume per atom in our tests, it missed measured formation enthalpies by 0.06 eV per atom and volumes by 1.7% on average."}, "notes": ["DFT took every step of the relaxation. No distortion of lower symmetry was looked for, except any that an order of spins or orbitals brings, so the crystal may be unstable against one.", "The values with spin–orbit coupling rest on a further run, with no atom moved. All the others leave it out.", "The hull is built from a list of measured and predicted phases of these elements, in the same method. Most of those were relaxed by a learned potential and then loosely by DFT, which in a few left the potential's cell as it was.", "A label such as Se1 counts that element's sites, in the structure's order.", "Our list of phases has no other structure of this formula, so none was compared.", "Nearly all the compounds of Fr from which the hull is built are copies of like elements' compounds, so a missing competing phase is likelier than usual.", "Tm is calculated as trivalent, with its 4f electrons held in the core, so their moment and levels are left out. Its PAW file is pslibrary's, regenerated with an added f projector that was set by agreement with VASP.", "Holding 4f in the core leaves false steps in formation energy from one lanthanide to the next. The energy above the hull mostly cancels these steps. A frozen 4f shell overstates the lanthanides' contraction. In our r²SCAN tests against measured cells, insulators' volumes were typically 2% too large with Pr or Nd and 1 to 2% too small with Dy to Tm, against 0.5% too large with Y, La or Lu. Tm's empty 4f level may really lie below the conduction band, and narrow the gap.", "Francium has no stable isotope, so this crystal is radioactive.", "The gap in r²SCAN+rVV10 is typically 20 to 30% too narrow, by our tests.", "With spin–orbit coupling a gap in r²SCAN+rVV10 is usually too narrow, so it needn't be nearer the real one than the gap without.", "Its values with spin–orbit coupling are our DFT code's without it, plus the changes that VASP finds in r²SCAN, since our DFT code can't add it with our PAW files that hold 4f electrons in the core."], "structure": {"cell": {"a": 4.192, "b": 16.191, "c": 10.946}, "sites": [["Fr", "4c", 0, 0.2566, 0.25], ["Tm", "4a", 0, 0, 0], ["Hg", "4c", 0, 0.5502, 0.25], ["Se", "4c", 0, 0.9431, 0.25], ["Se", "8f", 0, 0.382, 0.5362]], "relaxed_in": "r²SCAN+rVV10", "before_relaxation": {"source": "a guess, made by putting other elements into another crystal's structure, with its cell estimated from like compounds, by learned potentials and a fit to DFT's volumes", "space_group": "Cmcm", "cell": {"a": 4.317, "b": 16.446, "c": 11.199}, "sites": [["Fr", "4c", 0, 0.2548, 0.25], ["Tm", "4a", 0, 0, 0], ["Hg", "4c", 0, 0.5459, 0.25], ["Se", "4c", 0, 0.9399, 0.25], ["Se", "8f", 0, 0.3835, 0.5381]]}}, "values": {"formation_energy_eV_per_atom": -1.428, "energy_above_hull_meV_per_atom": 1, "band_gap_eV": 1.77, "gap_is_direct": true, "least_direct_gap_eV": 1.77, "density_g_per_cm3": 7.42, "volume_Å3_per_atom": 30.95, "magnetic_order_without_4f_moments": "none", "formation_energy_with_spin_orbit_eV_per_atom": -1.427, "band_gap_with_spin_orbit_eV": 1.66, "least_direct_gap_with_spin_orbit_eV": 1.66, "dimensions_of_bonding": 3, "is_polar": false, "nearest_neighbours_Å": {"Hg–Se": 2.58, "Tm–Se": 2.86, "Fr–Se": 3.68}, "neighbours": {"Fr": "8 Se (2 at 3.68, 2 at 3.73 and 4 at 3.86 Å)", "Tm": "6 Se (4 at 2.86 and 2 at 2.89 Å) [TmSe₆ octahedron, angles 85 to 95°]", "Hg": "4 Se (2 at 2.58 and 2 at 2.72 Å) [HgSe₄ tetrahedron, angles 101 to 130°]", "Se1": "2 Hg at 2.72 Å, 2 Tm at 2.89 Å and 2 Fr at 3.68 Å", "Se2": "1 Hg at 2.58 Å, 2 Tm at 2.86 Å and 3 Fr (1 at 3.73 and 2 at 3.86 Å)"}, "shortest_distances_of_other_pairs_Å": {"Tm–Hg": 3.54, "Fr–Hg": 3.94}, "lowest_mixture_of_other_formulas": [{"formula": "Fr2Hg3Se4", "space_group": "Ibam", "share_of_atoms": 0.5, "formation_energy_eV_per_atom": -0.727, "structure_is_by_analogy": true}, {"formula": "FrTm3Se5", "space_group": "Pnma", "share_of_atoms": 0.5, "formation_energy_eV_per_atom": -2.13, "structure_is_by_analogy": true}], "energy_above_that_mixture_meV_per_atom": 1}, "notes_on_the_results": {"notes": ["Through its 6 Se, Tm shares edges with 2 Tm and 4 Hg, and corners with 2 Tm (Tm–Se–Tm 143°). Through its 4 Se, Hg shares edges with 4 Tm, and corners with 2 Hg (Hg–Se–Hg 101°). That count leaves out Fr.", "The formation energy is relative to bcc Fr (a calculated form, as the solid has never been made), hcp Tm (taken without spin, though weak 5d moments would lower that metal by about 25 meV per atom in r²SCAN with 4f frozen), solid Hg and trigonal Se.", "The relaxed crystal is itself among the listed phases, one built by analogy with a form of CsYHgSe₃.", "No moments survive from a start with parallel spins.", "The band gap is direct, at Γ.", "In VASP's r²SCAN, the gap with spin–orbit coupling is 1.69 eV, against 1.79 eV without it. Its band edges weren't searched for again with spin–orbit coupling, so its gap with that may be too wide."]}, "run_times": {"relaxation_and_ground_state": ["Our DFT code, r²SCAN+rVV10 single point, 2 runs (12 atoms): 60 s (24 k-points, spin-polarised) and 67 s (120 k-points) on 4 vCPUs (Intel Xeon).", "Our DFT code, r²SCAN+rVV10 relaxation (12 atoms, 24 k-points, 9 steps): 6.5 min on 4 vCPUs (Intel Xeon).", "Our DFT code, r²SCAN+rVV10 single point with band energies (12 atoms, 48 k-points, bands at 49 k-points): 24 s on 16 vCPUs (Intel Xeon).", "Our DFT code, r²SCAN+rVV10 single point with band energies (12 atoms, 48 k-points, bands at 4 k-points): 52 s on 4 vCPUs (Intel Xeon)."]}}